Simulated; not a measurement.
{"formula": "C18H14ClNO3", "space_group": "P2_1", "property": "effective masses", "method": {"name": "r²SCAN+rVV10 without spin–orbit coupling or phonons, as the bare bands' conductivity masses, averaged over each edge's carriers at 300 K", "program": "The DFT code and BoltzTraP2 26.3.1"}, "notes": ["A carrier's mass is the harmonic mean over directions.", "The distance to the next band is the least at one k-point, among the states within 0.1 eV of the edge.", "A density-of-states mass gives the effective density of states at 300 K, and can lie under the conductivity mass where a band isn't parabolic.", "Values are capped at 50 mₑ. A heavier mass is only rough, and the interpolation's noise can make it far too light.", "Coordinates of k are in the reciprocal axes of the conventional cell.", "The remaining notes are on the crystal's structure and ground state.", "In a crystal of molecules, the gap in r²SCAN+rVV10 was typically 35 to 45% narrower than by G₀W₀ in our tests."], "structure": {"cell": {"a": 9.716, "b": 6.52, "c": 11.395, "beta": 93.08}, "sites": [["C", "2a", 0.0142, -0.0158, 0.3766], ["C", "2a", 0.0299, 0.3405, 0.3241], ["C", "2a", 0.1129, 0.8563, 0.6771], ["C", "2a", 0.0951, 0.1541, 0.351], ["C", "2a", 0.1285, 0.5, 0.6256], ["C", "2a", 0.1114, 0.8637, -0.0244], ["C", "2a", 0.1926, 0.686, 0.6527], ["C", "2a", 0.2273, 0.9089, 0.1736], ["C", "2a", 0.2448, 0.2804, 0.9386], ["C", "2a", 0.2502, 0.1448, 0.3543], ["C", "2a", 0.2495, 0.1708, 0.0428], ["C", "2a", 0.3196, -0.0052, 0.4413], ["C", "2a", 0.3145, 0.0781, 0.2374], ["C", "2a", 0.3249, 0.4579, 0.9355], ["C", "2a", 0.3273, 0.2349, 0.1431], ["C", "2a", 0.4047, 0.5243, 0.033], ["C", "2a", 0.4049, 0.4114, 0.1372], ["C", "2a", 0.455, 0.9493, 0.3903], ["H", "2a", 0.0169, 0.9418, 0.9446], ["H", "2a", 0.0617, 0.8383, 0.3994], ["H", "2a", 0.0861, 0.7173, 0.0146], ["H", "2a", 0.0917, 0.4739, 0.3052], ["H", "2a", 0.1621, 1.0029, 0.6962], ["H", "2a", 0.1744, 0.8372, 0.9007], ["H", "2a", 0.1909, 0.3688, 0.6043], ["H", "2a", 0.1837, 0.2299, 0.8616], ["H", "2a", 0.2645, 0.8492, 0.4455], ["H", "2a", 0.3038, 0.6974, 0.653], ["H", "2a", 0.2909, 0.298, 0.3743], ["H", "2a", 0.3264, 0.5443, 0.8544], ["H", "2a", 0.3351, 0.0567, 0.5296], ["H", "2a", 0.4662, 0.6624, 0.0297], ["O", "2a", 0.1988, 0.7427, 0.2136], ["O", "2a", 0.441, 0.3806, 0.5631], ["O", "2a", 0.448, 0.996, 0.2736], ["N", "2a", 0.1872, 0.9822, 0.0644], ["Cl", "2a", 0.4947, 0.9934, 0.742]], "relaxed_in": "r²SCAN+rVV10", "starting_structure": "a measured one from the Crystallography Open Database"}, "values": {"electron_mass_mₑ": 31, "electron_masses_by_direction_mₑ": {"along b": 13, "at 2° from a": "over 50", "at 2° from the normal to the ab plane": "over 50"}, "electron_density_of_states_mass_mₑ": 16, "effective_density_of_conduction_states_at_300_K_per_cm3": 1.6e+21, "conduction_bottom_at": "near k = (0.5, 0.25, 0)", "distance_to_the_next_conduction_band_eV": 0.0, "hole_mass_mₑ": 6.1, "hole_masses_by_direction_mₑ": {"along a": 3.1, "along b": 6.1, "normal to the ab plane": "over 50"}, "hole_density_of_states_mass_mₑ": 5.1, "effective_density_of_valence_states_at_300_K_per_cm3": 2.9e+20, "valence_top_at": "zone-boundary point k = (0.5, 0, −0.5)", "distance_to_the_next_valence_band_eV": 0.09}, "ground_state": {"method": "r²SCAN+rVV10", "program": "dft", "energy_above_hull_meV_per_atom": 234, "magnetic_order": "none"}, "notes_on_the_results": {"notes": ["Electrons, whose edge lies at a point near k = (0.5, 0.25, 0): 12.8 mₑ along b, 56 at 2° from a and 410 at 2° from the normal to the ab plane, with a harmonic mean of 30.5. Their density-of-states mass, with all bands and valleys, is 16.2 mₑ. At the edge's own wavevector, the next band lies 0.12 eV higher. Among the states within 0.1 eV of the edge, that vertical distance falls to zero.", "Holes, whose edge lies at the zone-boundary point k = (0.5, 0, −0.5): 3.10 mₑ along a, 6.06 along b and 170 normal to the ab plane, with a harmonic mean of 6.08. Their density-of-states mass, with all bands and valleys, is 5.06 mₑ. At the edge's own wavevector, the next band lies 0.35 eV lower. Among the states within 0.1 eV of the edge, that vertical distance falls to about 0.09 eV.", "The remaining notes are on the crystal's structure and ground state.", "Its volume ends 8% smaller than in the measured structure from which it began. The calculation leaves out thermal and zero-point expansion."], "on_the_method": {"known_error": "We have no test on crystals of molecules or on bands as narrow as its electrons' and holes', whose masses depend strongly on the functional, and whose real carriers often hop as small polarons."}}, "run_times": {"this_property": ["r²SCAN+rVV10 single point with band energies, 6 runs (74 atoms, 18 k-points): from 9 s (bands at 1 k-point) to 9.5 min (bands at 320 k-points) on 16 vCPUs, summing to 14 min.", "BoltzTraP2, band interpolation and Boltzmann transport (74 atoms, 6 bands, 217 irreducible k-points): 3 s on 4 vCPUs (Intel Xeon).", "Together these used 3.9 vCPU-hours."]}}